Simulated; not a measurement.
{"formula": "Mn3B4", "space_group": "Immm", "property": "relaxed structure and ground state", "method": {"name": "r²SCAN+rVV10", "program": "dft", "in_general": "The crystal is relaxed with density functional theory in a plane-wave PAW code, using r²SCAN+rVV10, with spin. That is r²SCAN, a meta-GGA functional, with the nonlocal rVV10 term for dispersion forces. DFT starts from a learned potential's guess (PET-MAD or PET-OMat) where that lies near the starting structure, and from the starting structure too where the guess goes far. A few collinear magnetic orders are tried wherever a moment survives, and the relaxation keeps the starting symmetry unless such an order lowers it. All this is at 0 K, for perfectly ordered crystals, without zero-point energy, spin–orbit coupling or a Hubbard U.", "caveats": ["In our tests, without rVV10, r²SCAN made most magnetic metals' net moments too large, a few by over half. A weak moment can be several times too large, and even a large one may not be real."]}, "notes": ["In our tests, without rVV10, r²SCAN made most magnetic metals' net moments too large, a few by over half. A weak moment can be several times too large, and even a large one may not be real."], "structure": {"cell": {"a": 2.939, "b": 2.995, "c": 12.857}, "sites": [["Mn", "2a", 0, 0, 0], ["Mn", "4j", 0.5, 0, 0.1874], ["B", "4i", 0, 0, 0.4334], ["B", "4j", 0.5, 0, 0.3584]], "relaxed_in": "r²SCAN+rVV10", "starting_structure": "a measured one from the Crystallography Open Database", "before_relaxation": {"space_group": "Immm", "cell": {"a": 2.96, "b": 3.032, "c": 12.86}, "sites": [["Mn", "2a", 0, 0, 0], ["Mn", "4j", 0.5, 0, 0.186], ["B", "4i", 0, 0, 0.443], ["B", "4j", 0.5, 0, 0.371]]}}, "values": {"volume_Å3_per_atom": 8.08, "density_g_per_cm3": 6.1, "formation_energy_eV_per_atom": -0.417, "cohesive_energy_eV_per_atom": 5.5, "band_gap_eV": 0.0, "magnetic_order": "ferromagnetic", "net_spin_moment_μB_per_formula_unit": 7.0, "largest_atomic_spin_moment_μB": 2.44}, "measured": ["Measured at an unlisted temperature: a = 2.960 Å, b = 3.032 Å and c = 12.860 Å (Acta Chemica Scandinavica, 1950; COD 1511484). The relaxed volume is 1.9% smaller. Only the cell is compared, since that entry's coordinates are uncertain."], "notes_on_the_results": {"notes": ["Relaxed Mn₃B₄: space group Immm, 7 atoms in the primitive cell, 8.08 Å³ per atom, 6.10 g/cm³", "Neighbours: Mn1 has 12 B (8 at 2.27 and 4 at 2.36 Å) and 8 Mn (4 at 2.82, 2 at 2.94 and 2 at 3.00 Å). Mn2 has 7 B (2 at 2.16, 4 at 2.18 and 1 at 2.20 Å) and 10 Mn at 2.64 to 3.00 Å. B1 has 3 B (1 at 1.71 and 2 at 1.76 Å) and 6 Mn (2 at 2.16 and 4 at 2.27 Å). B2 has 2 B at 1.76 Å (113° apart) and 7 Mn (4 at 2.18, 1 at 2.20 and 2 at 2.36 Å).", "DFT ends in this structure both from the starting structure and from a learned potential's guess.", "Formation energy: −0.417 eV per atom, from antiferromagnetic δ-Mn (space group Im-3m, lower in r²SCAN+rVV10 than its usual form) and α-rhombohedral B (space group R-3m).", "Cohesive energy: 5.50 eV per atom, from free atoms. The elements' own are Mn 3.46, B 6.30.", "Magnetism: ferromagnetic, with a net moment of 7.00 μB per formula unit (μ₀M = 1.441 T). The moments within atomic spheres, whose radii are about 0.4 of each atom's shortest bond and so grow with it, are Mn1 2.44, Mn2 2.32, B1 −0.04, B2 −0.09 μB.", "This is the lowest state found from 19 collinear starts. On the structure relaxed from parallel spins, rougher runs with fewer k-points give the states these energies in meV per Mn, by the share of pairs that are opposed: parallel, 0; none of Mn2–Mn2 at 2.64 Å and half of Mn1–Mn2 at 2.82 Å, +38; none of Mn2–Mn2 at 2.64 Å and all of Mn1–Mn2 at 2.82 Å, +48; all of Mn2–Mn2 at 2.64 Å and all of Mn1–Mn2 at 2.82 Å, +146. With each relaxed and with the full k-points, the best other state lies 34 meV per Mn higher. The list leaves out further states, from +75 up.", "Band gap (r²SCAN+rVV10): none, so it is a metal. Its electrons could fill whole bands, but these overlap the next by at least 1.79 eV. The density of states at the Fermi level, averaged over about 0.1 eV, is 0.27 per eV per atom. Its spin polarisation is 10%, in favour of the majority spin."]}, "run_times": {"this_calculation": ["r²SCAN+rVV10 single point, 9 runs (7 atoms): from 5 s (160 k-points, spin-polarised) to 12 s (512 k-points, spin-polarised, light settings) on 4 vCPUs (AMD EPYC), summing to 81 s.", "r²SCAN+rVV10 single point, 15 runs (spin-polarised): from 4 s to 20 s (both of those: 14 atoms, 288 k-points, light settings) on 16 vCPUs, summing to 2.2 min.", "r²SCAN+rVV10 relaxation, 7 runs (spin-polarised): from 6 s (7 atoms, 675 k-points, 7 steps) to 21 s (7 atoms, 243 k-points, 6 steps) on 16 vCPUs, summing to 95 s.", "r²SCAN+rVV10 single point (7 atoms, 160 k-points, spin-polarised): 12 s on 4 vCPUs (AMD EPYC).", "r²SCAN+rVV10 single point with band energies (7 atoms, 1,600 k-points, bands at 623 k-points, spin-polarised): 15 s on 16 vCPUs (AMD EPYC).", "Together these used 72 vCPU-minutes."]}}